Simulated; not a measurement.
{"formula": "HgZn2Te3", "space_group": "Cc", "property": "Seebeck coefficient against doping and temperature", "of": {"carriers": "holes"}, "method": {"name": "Boltzmann equation at a constant relaxation time, on r²SCAN's bands with spin–orbit coupling and without rVV10", "program": "The DFT code and BoltzTraP2 26.3.1", "known_error": "In our tests on 18 doped crystals with gaps under 1 eV in r²SCAN, it missed 76 measured coefficients by 24 μV/K in the median, and nine in ten by under 100."}, "notes": ["BoltzTraP2 interpolated the bands from 250 k-points that symmetry leaves distinct, and misses further points near the edges by about 1 meV.", "Each mass is that of one parabolic band with as many holes and the same conductivity or Seebeck coefficient. Those are of the holes alone, and count the undoped crystal's own among them.", "The values without an axis are for grains of all orientations side by side. In so low a symmetry the axes are the conductivity's principal ones, which are found anew at each doping and temperature.", "While one sign of carrier conducts, the coefficient depends on how the relaxation time changes with energy, and not on its length. The second set of values has scattering in proportion to the density of states, which in doped crystals missed measurements by more, nearly always falling short, and sometimes had the wrong sign.", "The highest power factor is sought among the dopings of 10¹⁷ to 10²¹ per cm³ that give the coefficient the carriers' own sign, and leave the Fermi level within 0.5 eV of the gap.", "Doping only moves the Fermi level in the static crystal's bands, which is crude at 10²¹ per cm³. Phonon drag and polarons are left out, and whether the crystal can be so doped or so heated isn't calculated.", "The remaining notes are on the crystal's structure and ground state.", "Without spin–orbit coupling, a narrow gap in r²SCAN+rVV10 of a compound of Sb, Te, Hg or Tl can be too wide as well as too narrow.", "With spin–orbit coupling a gap in r²SCAN+rVV10 is usually too narrow, so it needn't be nearer the real one than the gap without."], "caution": "Some of these results are doubtful; see the notes after them.", "values": {"net_doping_per_cm3": [1e+18, 1e+19, 1e+20, 1e+21], "seebeck_coefficient_microvolt_per_K": {"300 K": [446, 254, 95, 28], "600 K": [542, 346, 165, 53], "900 K": [489, 403, 216, 76]}, "seebeck_coefficient_with_scattering_by_density_of_states_microvolt_per_K": {"300 K": [372, 192, 58, 8], "600 K": [469, 284, 112, 15], "900 K": [-269, 309, 154, 24]}, "seebeck_coefficient_by_axis_microvolt_per_K": {"best conducting": {"300 K": [434, 245, 94, 29], "600 K": [538, 343, 165, 55], "900 K": [491, 402, 216, 77]}, "second": {"300 K": [449, 256, 95, 28], "600 K": [543, 347, 165, 56], "900 K": [493, 404, 217, 82]}, "third": {"300 K": [458, 263, 97, 25], "600 K": [547, 350, 166, 48], "900 K": [482, 403, 215, 69]}}, "conductivity_over_relaxation_time_1e18_per_ohm_m_s": {"300 K": [0.06, 0.59, 5.6, 42], "600 K": [0.056, 0.56, 5.3, 41], "900 K": [0.058, 0.52, 5.0, 40]}, "conductivity_over_relaxation_time_by_axis_1e18_per_ohm_m_s": {"best conducting": {"300 K": [0.068, 0.66, 5.9, 46], "600 K": [0.06, 0.59, 5.6, 45], "900 K": [0.061, 0.55, 5.3, 43]}, "second": {"300 K": [0.059, 0.59, 5.6, 42], "600 K": [0.056, 0.56, 5.3, 41], "900 K": [0.058, 0.52, 5.0, 40]}, "third": {"300 K": [0.052, 0.53, 5.3, 40], "600 K": [0.052, 0.52, 5.0, 38], "900 K": [0.055, 0.49, 4.7, 36]}}, "undoped_seebeck_coefficient_microvolt_per_K": {"600 K": -432, "900 K": -280}, "undoped_seebeck_coefficient_with_scattering_by_density_of_states_microvolt_per_K": {"600 K": -612, "900 K": -403}, "undoped_seebeck_coefficient_by_axis_microvolt_per_K": {"best conducting": {"600 K": -428, "900 K": -280}, "second": {"600 K": -448, "900 K": -292}, "third": {"600 K": -418, "900 K": -267}}, "undoped_conductivity_over_relaxation_time_1e18_per_ohm_m_s": {"600 K": 0.0023, "900 K": 0.044}, "undoped_conductivity_over_relaxation_time_by_axis_1e18_per_ohm_m_s": {"best conducting": {"600 K": 0.0024, "900 K": 0.046}, "second": {"600 K": 0.0023, "900 K": 0.044}, "third": {"600 K": 0.0022, "900 K": 0.042}}, "undoped_carriers_of_each_sign_per_cm3": {"600 K": 6200000000000000.0, "900 K": 1.4e+17}, "fermi_level_below_the_valence_band_top_eV": {"300 K": [-0.06, 0.0, 0.11, 0.41], "600 K": [-0.19, -0.07, 0.08, 0.4], "900 K": [-0.34, -0.16, 0.04, 0.39]}, "conductivity_mass_in_electron_masses": {"300 K": [0.47, 0.48, 0.5, 0.66], "600 K": [0.51, 0.51, 0.53, 0.68], "900 K": [0.54, 0.54, 0.56, 0.71]}, "seebeck_mass_in_electron_masses": {"300 K": [0.69, 0.7, 0.73, 0.92], "600 K": [0.73, 0.74, 0.76, 0.9], "900 K": [0.77, 0.77, 0.79, 0.88]}, "highest_power_factor_over_relaxation_time_1e10_W_per_m_K2_s": {"300 K": 5.3, "600 K": 15, "900 K": 28}, "doping_at_that_power_factor_per_cm3": {"300 K": 6e+19, "600 K": 2e+20, "900 K": 3e+20}, "seebeck_coefficient_at_that_power_factor_microvolt_per_K": {"300 K": 128, "600 K": 126, "900 K": 132}, "gap_of_these_bands_eV": 0.74}, "structure": {"cell": {"a": 7.609, "b": 13.22, "c": 7.603, "beta": 109.23}, "sites": [["Hg", "4a", 0, 0.0868, 0], ["Zn", "4a", 0.0021, 0.2538, 0.5027], ["Zn", "4a", 0.0018, 0.417, 0.0013], ["Te", "4a", 0.1088, 0.418, 0.3689], ["Te", "4a", 0.1344, 0.2604, 0.871], ["Te", "4a", 0.1372, 0.0925, 0.3911]], "relaxed_in": "r²SCAN+rVV10", "starting_structure": "a calculated one from the Alexandria database"}, "ground_state": {"method": "r²SCAN+rVV10", "program": "dft", "energy_above_hull_meV_per_atom": 4, "magnetic_order": "none"}, "notes_on_the_results": {"notes": ["The undoped crystal's own electrons and holes change the coefficient by 10 μV/K or more up to 10¹⁸ per cm³ at 900 K, and the second set's often at heavier doping and lower temperature too. Those values hang on the gap, and on giving electrons and holes the same relaxation time. r²SCAN usually makes a gap too narrow. HSE06 gives these bands a gap of 1.14 eV.", "The bands have a gap of 0.74 eV, against a gap of 1.00 eV without spin–orbit coupling.", "Within 0.3 eV of their top, the valence bands have maxima at Γ (one valley) and at Γ (one valley, 0.02 eV lower).", "The undoped values hang on the gap, and the coefficient above all on the assumption that electrons and holes have the same relaxation time. At 600 K they hold only for a perfect crystal, since a real one's defects can outnumber so few carriers. At 300 K the gap is too wide for the sums to give them."]}, "run_times": {"this_property": ["r²SCAN single point, 2 runs (12 atoms): 9 s (3×3×3 k-mesh) and 48 s (5×5×5 k-mesh) on 4 vCPUs.", "r²SCAN single point with band energies (12 atoms, 4×4×4 k-mesh, bands at 94 k-points): 43 s on 4 vCPUs (Intel Xeon 6975P-C).", "r²SCAN single point with band energies (12 atoms, 4×4×4 k-mesh, bands at 5 k-points): 3 s on one H100 GPU.", "r²SCAN+SOC single point with band energies, 4 runs (12 atoms, 60 k-points): from 47 s (bands at 19 k-points) to 2.3 min (bands at 122 k-points) on 16 vCPUs (AMD EPYC), summing to 6.2 min.", "BoltzTraP2, band interpolation and Boltzmann transport (12 atoms, 12 bands, 250 irreducible k-points): 16 s on 4 vCPUs (AMD EPYC).", "BoltzTraP2, band interpolation and search for valleys (12 atoms, 12 bands, 250 irreducible k-points): 11 s on 4 vCPUs (AMD EPYC).", "Together these used 1.8 vCPU-hours and 3 s of an H100."]}}